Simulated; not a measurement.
{"step": "Si–O + HF → Si–F + H–O", "site": "one of the stack's own Si–O bonds", "place": "0.5 Å into the amorphous SiO₂ from interface 1, the upper (001) face of Si₀.₇₅Ge₀.₂₅ under SiO₂", "stack": "HfO₂/SiO₂ on Si₀.₇₅Ge₀.₂₅(001)", "series": ["the reactions of one bond (at Si96–O107, one of the stack's own Si–O bonds) in a stack of HfO₂/SiO₂ on Si₀.₇₅Ge₀.₂₅(001), by the reagent"], "model": "The clean cell has 289 atoms and is 10.9 × 10.9 Å in the plane. It repeats 16 Å of Si₀.₇₅Ge₀.₂₅, 6 Å of amorphous SiO₂, 10 Å of amorphous HfO₂ and 6 Å of amorphous SiO₂, with no vacuum. The cell is a periodic stack of 16 Å of Si₀.₇₅Ge₀.₂₅(001), at Si's r²SCAN lattice in the plane, and 10 Å of amorphous HfO₂, of about 9.5 g/cm³, with 6 Å of amorphous SiO₂ between them on each side. The alloy is ordered, and its outermost plane on each face is all Si. The channel's two faces have 24 Si–O and 4 Si–H bonds, and 2 Si–Si between their own atoms. The film has just enough oxygen to close every shell. The learned potentials NEP89 and PET-MAD melted the film and cooled it over about 160 ps, with restraints that kept the faces' chosen bonds, the layers and a small dipole, and kept it from crystallising. It was chosen from several such quenches for a clean gap and a weak field in the channel, in r²SCAN, as HfO₂/SiO₂ on Si(001), whose elements were then changed. r²SCAN made and undid 12 defects in it, to let it settle, and relaxed its atoms and its period. A real interface has many local structures, and this is only one model.", "method": "Plane-wave PAW DFT in our DFT code, with waves that fade out about a cutoff of 510 eV and end at 561, the one k-point (¼, ¼, ¼) and 0.01 eV of Gaussian smearing. A model of springs sketched routes for this step, with its possible partners and the sides from which they meet. A learned potential followed those, and proposed 2 routes. The meta-GGA r²SCAN took a single point at each one's top, and relaxed the ends of each, with all atoms free in a fixed lattice. It ran a climbing-image nudged elastic band of five inner images on 1 of them. The screened hybrid HSE06 then relaxed that route's ends and band again. The values in the double range-separated hybrid HISS are single points on HSE06's structures. The values in r²SCAN+rVV10 and the GGA RPBE are single points on r²SCAN's structures. The periodic images of each stage's fitted dipole are removed by this study's own model of layered dielectrics. Every functional's start, top and end were solved with a search for lower electronic states. This is one step at one site of one model, and another mechanism can be lower. The energies have no vibrations, tunnelling or temperature.", "known_errors": "Against 10 measured activation energies of H₂'s reaction with dangling bonds and of the H's loss, with zero-point terms, HSE06 was 0.35 eV off on average (16% of their size). That missed our marks, but beat predicting no change between like cases. The others' mean misses were: HISS 0.36 eV (17%), r²SCAN 0.39 eV (18%). At the Si and Ge of a channel, its barriers counted from H₂ in the gas were on average 0.33 eV too low (21%), and its energies to free an H atom 0.48 eV too high (18%). Some of the measured barriers count from H₂ dissolved in the oxide, which could move that first error by 0.1 eV (6%) either way. Those are all in Si, SiGe, SiC or SiO₂, and no other material's, passivant's or step's energy was checked. In 162 cases drawn at random, a wider search from another seed found a top over 0.1 eV lower in r²SCAN for 11, by up to 1.05 eV (65% of its barrier). In 124 cases, VASP's r²SCAN barrier on the same structures differed by 0.01 eV on average (0.9%).", "notes": ["In HSE06 an atom over 5 Å away moves by over 0.4 Å between the ends, so the energies may include a change in the stack itself.", "The two paths differ in whether O173–Hf208, Hf239–O273, Hf239–O286, O121–Hf239, O190–Hf230 and Hf245–O249 change, so some of the functionals' spread may come from that."], "conventions": "The reaction energy is the end's less the start's. Each is this route's own local minimum, with the reactants or the products side by side, and their lowest form can lie well under it. Atoms keep their numbers in the clean stack, but for added ones and the site's own H, which follow those, and z runs across the layers. Each near atom is given in one periodic image, so a bond may cross the cell's edge. An IAO charge is an atom's charge in our DFT code's intrinsic atomic orbitals.", "bonds_in_HSE06": {"broken": ["Si96–O107", "O173–Hf208", "Hf239–O273", "Hf239–O286", "F290–H291"], "formed": ["Si96–F290", "O107–H291", "O121–Hf239", "O190–Hf230", "Hf245–O249"]}, "barrier_eV": {"HSE06": 0.98, "HISS": 1.03, "r²SCAN": 0.96, "r²SCAN+rVV10": 0.96, "RPBE": 1.0}, "reverse_barrier_eV": {"HSE06": 0.99, "HISS": 1.17, "r²SCAN": 0.79, "r²SCAN+rVV10": 0.79, "RPBE": 0.41}, "reaction_energy_eV": {"HSE06": -0.01, "HISS": -0.14, "r²SCAN": 0.18, "r²SCAN+rVV10": 0.17, "RPBE": 0.58}, "eV over the neutral site alone and HF in the gas": {"start": {"HSE06": -0.04, "HISS": -0.08, "r²SCAN": -0.22, "r²SCAN+rVV10": -0.37, "RPBE": 0.26}, "top": {"HSE06": 0.94, "HISS": 0.95, "r²SCAN": 0.75, "r²SCAN+rVV10": 0.59, "RPBE": 1.26}, "end": {"HSE06": -0.05, "HISS": -0.22, "r²SCAN": -0.04, "r²SCAN+rVV10": -0.2, "RPBE": 0.85}}, "agreement_of_the_functionals": {"spread_of_the_barrier": "0.07 eV, or 7% of HSE06's barrier", "all_give_the_reaction_energy_one_sign": false}, "paths": {"HSE06": {"distance_along_it_angstrom": [0.0, 1.35, 2.7, 4.2, 5.81, 7.65, 9.3], "uncorrected_energy_eV": [0.0, 0.06, 0.37, 0.98, 0.46, 0.19, 0.01], "lengths_angstrom": {"Si96–O107": [1.64, 1.68, 1.7, 1.84, 2.63, 3.15, 3.57], "Si96–F290": [3.6, 3.24, 2.81, 2.19, 1.65, 1.63, 1.61], "O107–H291": [2.65, 1.75, 1.68, 1.12, 0.96, 0.96, 0.96], "O121–Hf239": [3.13, 3.14, 3.13, 3.14, 3.03, 2.66, 2.56], "O173–Hf208": [2.46, 2.45, 2.46, 2.46, 2.48, 2.75, 3.15], "O190–Hf230": [3.08, 3.09, 3.08, 3.07, 3.07, 2.99, 2.58], "Hf239–O273": [2.46, 2.46, 2.44, 2.42, 2.48, 2.85, 3.08], "Hf239–O286": [2.82, 2.81, 2.83, 2.83, 2.88, 3.13, 3.33], "Hf245–O249": [2.93, 2.93, 2.94, 2.93, 2.71, 2.47, 2.35], "F290–H291": [0.94, 0.93, 0.94, 1.25, 1.74, 1.65, 1.72]}}, "r²SCAN": {"distance_along_it_angstrom": [0.0, 1.62, 3.59, 5.06, 6.69, 8.69, 10.59], "uncorrected_energy_eV": [0.0, 0.03, 0.4, 0.97, 0.49, 0.25, 0.18], "lengths_angstrom": {"Si96–O107": [1.64, 1.68, 1.7, 1.84, 2.63, 2.84, 2.89], "Si96–F290": [3.62, 3.34, 2.8, 2.19, 1.66, 1.62, 1.61], "O107–H291": [2.63, 1.65, 1.69, 1.12, 0.97, 0.96, 0.96], "F290–H291": [0.94, 0.94, 0.95, 1.26, 1.74, 1.88, 2.3]}}}, "hydrogen's_vibrations_in_r²SCAN": {"moving_atoms_with_all_others_held": ["H291"], "harmonic_modes_per_cm": {"start": [628, 778, 3444], "top": [714, 1072, 1856], "end": [480, 798, 3751]}, "note": "The top's unstable mode needs atoms that are held here, so it isn't among these, and the top's zero-point term keeps a mode too many.", "zero_point_energy_to_add_eV": {"barrier": {"H": -0.075, "D": -0.053}, "reverse_barrier": {"H": -0.086, "D": -0.061}, "reaction_energy": {"H": 0.011, "D": 0.008}}}, "rates": {"about": "Estimates as (kT/h) exp(−barrier/kT), with any zero-point term above, and with no entropy or tunnelling. They are for atoms that already lie as at that end, so the supply of a reactant isn't in them. A barrier under 0.15 eV has none, nor has a path with no top between its ends, or an end that is held or that lies over a dip. The isotope ratio is from the harmonic partition functions of the modes above. An error of 0.1 eV is a factor of 18 at 125 °C, and of 6 at 400 °C.", "forward at 125 °C": {"log10_per_second": {"HSE06": 1.5, "HISS": 0.8, "r²SCAN": 1.7, "r²SCAN+rVV10": 1.7, "RPBE": 1.2}, "spread_in_decades": 0.9, "rate_over_that_with_D_for_every_moving_H": 2.0}, "forward at 400 °C": {"log10_per_second": {"HSE06": 6.4, "HISS": 6.0, "r²SCAN": 6.5, "r²SCAN+rVV10": 6.5, "RPBE": 6.2}, "spread_in_decades": 0.5, "rate_over_that_with_D_for_every_moving_H": 1.5}, "reverse at 125 °C": {"log10_per_second": {"HSE06": 1.5, "HISS": -0.8, "r²SCAN": 4.0, "r²SCAN+rVV10": 4.0, "RPBE": 8.8}, "spread_in_decades": 9.6, "rate_over_that_with_D_for_every_moving_H": 2.3}, "reverse at 400 °C": {"log10_per_second": {"HSE06": 6.4, "HISS": 5.0, "r²SCAN": 7.9, "r²SCAN+rVV10": 7.9, "RPBE": 10.7}, "spread_in_decades": 5.7, "rate_over_that_with_D_for_every_moving_H": 1.6}}, "electrons_in_HSE06": {"gap of Si₀.₇₅Ge₀.₂₅, eV": 0.91, "start": {"iao_charges": {"F290": -0.52, "H291": 0.45, "Si96": 1.11, "O107": -0.9}}, "top": {"iao_charges": {"F290": -0.57, "H291": 0.42, "Si96": 1.05, "O107": -0.8}}, "end": {"iao_charges": {"F290": -0.53, "H291": 0.41, "Si96": 1.11, "O107": -0.87}}}, "ends_in_HSE06": {"start": [{"atom": "F290", "bonds_angstrom": {"H291": 0.939}}, {"atom": "H291", "bonds_angstrom": {"F290": 0.939}}, {"atom": "Si96", "bonds_angstrom": {"O99": 1.624, "O107": 1.638, "Si88": 2.358, "Ge87": 2.446}, "bond_angles_degrees": [99.7, 103.8, 104.9, 107.4, 112.4, 126.5]}, {"atom": "O107", "bonds_angstrom": {"Si175": 1.622, "Si96": 1.638}, "bond_angles_degrees": [154.0]}], "end": [{"atom": "F290", "bonds_angstrom": {"Si96": 1.614}}, {"atom": "H291", "bonds_angstrom": {"O107": 0.958}}, {"atom": "Si96", "bonds_angstrom": {"F290": 1.614, "O99": 1.631, "Si88": 2.321, "Ge87": 2.326}, "bond_angles_degrees": [103.7, 106.8, 107.6, 109.4, 110.7, 118.1]}, {"atom": "O107", "bonds_angstrom": {"H291": 0.958, "Si175": 1.611}, "bond_angles_degrees": [118.2]}]}, "near_atoms_in_HSE06_angstrom": {"start": {"H291": [0.25, 1.49, 0.76], "O107": [-0.52, -1.04, 0.48], "F290": [-0.6, 1.62, 1.13], "Si96": [-1.2, -1.21, -1.0], "Si175": [0.35, -1.54, 1.76], "O100": [1.73, 1.24, 0.09], "O205": [1.77, -0.75, 1.76], "Si89": [1.99, 2.05, -1.34], "Si275": [2.73, 0.35, 1.07], "O99": [-2.4, -2.28, -0.75], "Si88": [0.28, -2.18, -2.56], "O242": [-0.42, -1.28, 3.18], "Ge87": [-2.41, 0.5, -2.26], "O129": [0.64, -3.11, 1.59], "H102": [2.21, -3.19, -0.28], "O105": [-1.31, 4.11, 0.05], "Si78": [-1.12, 1.84, -3.81], "O214": [3.4, 1.26, 2.22], "O262": [-0.35, 2.17, 4.01], "O201": [-2.81, 1.1, 3.54], "O289": [-2.06, 3.48, 2.58], "Si269": [-0.26, -1.02, 4.78], "Si138": [-1.94, 2.46, 3.81], "Si95": [-3.63, -3.26, -1.17], "Si251": [-1.6, 4.62, 1.56], "Ge80": [-1.13, -3.55, -3.93], "Ge79": [-3.77, -0.82, -3.86], "O169": [-3.53, -3.41, 2.85], "O252": [-1.6, -0.44, 5.58], "Hf140": [-3.46, -0.19, 4.85], "O249": [-0.14, -2.43, 5.63], "O121": [1.57, 2.16, 5.9], "O190": [-1.64, -4.45, 4.64], "O286": [-4.05, 1.26, 6.15], "Hf230": [-1.88, -2.37, 6.88], "O173": [5.59, -0.77, 5.44], "Hf239": [4.57, 2.92, 6.35], "Hf245": [0.96, -2.97, 8.29], "Hf208": [-5.02, 0.19, 7.69], "O273": [5.14, 2.22, 8.63]}, "top, those over 0.1 Å from the start": {"H291": [0.0, 0.0, 0.0], "O107": [-0.47, -0.88, 0.5], "F290": [0.09, 0.56, -1.11], "Si96": [-1.25, -1.16, -1.14], "O100": [1.93, 1.39, 0.3], "Si89": [1.94, 2.04, -1.23], "Si275": [2.83, 0.37, 1.16], "Ge87": [-2.52, 0.48, -2.36], "O214": [3.54, 1.18, 2.38], "O289": [-1.98, 3.38, 2.53], "Ge79": [-3.85, -0.84, -3.92]}, "end, those over 0.1 Å from the start": {"H291": [-1.21, -0.63, 1.22], "O107": [-1.0, -1.17, 1.98], "F290": [-0.76, -0.07, -0.34], "Si96": [-1.42, -0.91, -1.56], "Si175": [0.54, -1.58, 2.23], "O100": [1.71, 1.37, -0.02], "O205": [1.67, -0.71, 1.49], "Si89": [1.93, 2.17, -1.43], "Si275": [2.65, 0.42, 0.92], "O99": [-2.42, -2.0, -0.88], "Si88": [0.21, -2.07, -2.73], "O242": [0.7, -1.39, 3.82], "Ge87": [-2.67, 0.68, -2.7], "O129": [0.78, -3.11, 1.77], "H102": [2.04, -3.05, -0.31], "Si78": [-1.18, 2.01, -4.0], "O214": [3.31, 1.27, 2.12], "O262": [-0.15, 2.03, 4.12], "O201": [-2.62, 1.0, 3.54], "O289": [-1.73, 3.29, 2.52], "Si269": [0.05, -1.11, 5.24], "Si138": [-1.75, 2.34, 3.83], "Si95": [-3.58, -3.13, -1.19], "Si251": [-1.49, 4.55, 1.56], "Ge80": [-1.2, -3.48, -4.05], "Ge79": [-3.97, -0.8, -4.09], "O169": [-3.42, -3.47, 2.92], "O252": [-1.56, -0.94, 5.38], "Hf140": [-3.44, -0.35, 4.74], "O249": [0.2, -2.52, 6.09], "O121": [2.04, 2.15, 5.78], "O190": [-1.63, -4.22, 4.93], "O286": [-3.77, 0.95, 6.17], "Hf230": [-1.89, -2.54, 6.87], "O173": [5.52, -0.78, 4.89], "Hf239": [4.46, 2.95, 6.1], "Hf208": [-4.9, 0.19, 7.85], "O273": [5.3, 1.99, 8.9]}}, "run_times": ["r²SCAN relaxation in our DFT code (289 atoms): 197 s on 16 vCPUs (AMD EPYC).", "r²SCAN single point with a search for lower states in our DFT code (289 atoms): 242 s on 32 vCPUs (AMD EPYC).", "sketches of the reaction's routes from a model of springs: 3 s on 2 vCPUs (Intel Xeon).", "searches for saddles and their ends with a learned potential, and not DFT (291 atoms): 85 s on one shared H100.", "r²SCAN single point in our DFT code, 2 runs (291 atoms): 104 to 118 s each on 16 vCPUs (AMD EPYC).", "r²SCAN relaxation of a reaction's end in our DFT code, 4 runs (291 atoms): 172 to 835 s each on 16 vCPUs (AMD EPYC, Intel Xeon).", "r²SCAN elastic band in our DFT code (291 atoms): 1,568 s on 32 vCPUs (AMD EPYC).", "r²SCAN single point with a search for lower states in our DFT code, 3 runs (291 atoms): 21 to 28 s each on one H100.", "HSE06 relaxation in our DFT code (289 atoms): 642 s on 32 vCPUs (AMD EPYC).", "HSE06 single point with a search for lower states in our DFT code (289 atoms): 87 s on one H200.", "HSE06 relaxation of a reaction's end in our DFT code, 2 runs (291 atoms): 22 to 86 s each on one H100.", "HSE06 elastic band in our DFT code (291 atoms): 244 s on one H100.", "HSE06 single point with a search for lower states in our DFT code, 3 runs (291 atoms): 83 to 88 s each on one H100.", "HISS single point with a search for lower states in our DFT code, 4 runs (289 to 291 atoms): 105 to 124 s each on one H100.", "RPBE single point with a search for lower states in our DFT code, 3 runs (291 atoms): 14 to 17 s each on one H100.", "RPBE single point with a search for lower states in our DFT code (289 atoms): 91 s on 32 vCPUs (AMD EPYC).", "r²SCAN+rVV10 single point with a search for lower states in our DFT code, 3 runs (291 atoms): 16 to 17 s each on one H100.", "r²SCAN+rVV10 single point with a search for lower states in our DFT code (289 atoms): 119 s on 32 vCPUs (AMD EPYC).", "r²SCAN displacements of hydrogen in our DFT code, 3 runs (291 atoms): 705 to 815 s each on 16 vCPUs (Intel Xeon)."]}